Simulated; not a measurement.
{"formula": "Ba2NiCuP2", "space_group": "P-6m2", "property": "vacancy", "of": {"defect": "Ni vacancy", "charge": 0}, "method": {"name": "r²SCAN supercell, relaxed in a fixed cell", "program": "dft", "known_error": "In 25 pure metals the vacancy's energy was 0.3 eV from the measured one on average and up to 1.1 eV off; no alloy or metallic compound was checked, and of magnetic compounds only two oxides, whose O vacancies were 0.3 and 0.9 eV too high."}, "notes": ["It is in a supercell of 54 atoms that repeats every 9.5 Å.", "In the compound the chemical potential of Ni is at most its element's, and wherever it is lower, the vacancy costs less by as much."], "values": {"formation_energy_with_its_atom_put_in_its_element_eV": 0.21, "the_same_with_no_atom_moved_eV": 0.78, "element_as": "ferromagnetic fcc Ni (space group Fm-3m)", "change_of_net_moment_muB": 0.0}, "structure": {"cell": {"a": 4.072, "c": 9.472}, "sites": [["Ba", "2g", 0, 0, 0.2443], ["Ni", "1c", "1/3", "2/3", 0], ["Cu", "1f", "2/3", "1/3", 0.5], ["P", "1d", "1/3", "2/3", 0.5], ["P", "1e", "2/3", "1/3", 0]], "relaxed_in": "r²SCAN", "starting_structure": "a calculated one from the Open Quantum Materials Database"}, "ground_state": {"method": "r²SCAN", "program": "dft", "energy_above_hull_meV_per_atom": 86, "magnetic_order": "none"}, "notes_on_the_results": {"notes": ["Relaxing moves the nearest atoms: 3 P by 0.28 Å outwards.", "A learned potential (PET-OMat) gave DFT its first guess, and found no other low minimum by pushing the atoms around this vacancy."]}, "run_times": {"this_property": ["The learned potential PET-OMat, relaxations of a supercell with a vacancy (53 atoms, 1 defect position): 20 s on 16 vCPUs (AMD EPYC).", "r²SCAN relaxation in a fixed cell, 2 runs (3×3×3 k-mesh, 4 steps): 51 s (54 atoms) and 54 s (53 atoms) on 16 vCPUs (Intel Xeon).", "r²SCAN single point, 4 runs (53 atoms): from 18 s (3×3×3 k-mesh) to 3.7 min (150 k-points) on 16 vCPUs, summing to 5.8 min.", "r²SCAN single point, 2 runs (6 atoms): 11 s (243 k-points) and 30 s (1,350 k-points) on 4 vCPUs (Intel Xeon).", "Together these used 2.2 vCPU-hours.", "Its runs, timed or not, include those on the perfect crystal, but not any shared ones behind its element's energy."]}}